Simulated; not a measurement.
{"material": "amorphous Ti₀.₇Y₀.₃O₁.₈₅ on AlGaAs₂", "family": "amorphous insulators on silicon, germanium and other cubic channels", "design": {"channel": "AlGaAs2", "host": "Ti", "guest": "Y", "share": 0.3, "nitrogen": 0}, "what": "one periodic stack of amorphous Ti₀.₇Y₀.₃O₁.₈₅ and AlGaAs₂(001), with two interfaces", "formula": "Al24Ga24Ti32Y14As40O97", "method": "A stack is periodic, with two abrupt interfaces on AlGaAs₂(001), and has no native oxide, interlayer, hydrogen or fixed charge. Both of the channel's faces end in Al and Ga. The insulator has just enough extra anions to take the electrons of the faces' cut bonds. The channel is an unstrained, ordered cell of eight atoms, and not a random alloy. The insulator was melted and quenched between the faces by the learned potential PET-MAD, with every mass set to 25 u, under restraints that keep the channel whole, its back bonds free of anions, the anions apart and the film unpolarised. Then r²SCAN relaxed it for up to about eight steps at one k-point, with the channel's inner planes held, and lined up the two sides by the potentials at their atoms. The insulator's edges are medians over 6 cells of the glass alone, which PET-MAD quenched and r²SCAN relaxed. They are from PBE0 with 1/ε∞ of exact exchange, in one snapshot of PET-MAD's zero-point and 300 K vibrations. The channel's edges are HSE06's at r²SCAN's lattice, with the valence edge raised as spin–orbit coupling raises r²SCAN's. The code is our DFT code, but for the channel's lattice and spin–orbit shift and the glass's ε∞, which are VASP's.", "check_against_measurements": {"summary": "This method failed its check, against internal photoemission from one group on 12 channels and photoemission from seven groups on silicon. Between channels, a change in the insulator's conduction edge over the channel's valence edge was 0.68 eV off (root mean square), where 0.5 was allowed and predicting no change gives 0.70. A change of insulator was 0.69 eV off for electrons, against 0.64, and 0.87 for holes, against 0.92. Without silica, both were about twice as far off as predicting no change. Against internal photoemission, the conduction edges of insulators other than silica lay 0.5 eV too low on silicon, on average, and 0.5 eV too high on germanium. Barriers for holes were 0.7 eV too high on average, and Al₂O₃'s and HfO₂'s on silicon 0.9 to 2.3 eV too high. Nine of the alloy channels weren't compared, SiGe among them. The channel's gap, which the barrier for electrons subtracts, is unchecked, as are the density, the permittivity and the bonds.", "properties": {}}, "caveats": ["The potential feels no long-range field, and it sets where the ions near the interface end up, and so the interface's dipole. Melting eight pairs again in r²SCAN moved their mean barriers by up to 0.7 eV, and the standard errors leave that out.", "A stack has a gap if r²SCAN gives it over 0.3 eV at its one k-point. The others are averaged in, and the mean is unsound if they are the majority.", "By our own rule, a cell is partly crystallised if its cations' strongest Bragg peak is over half a perfect crystal's. Glassy ones have 0.15 to 0.4 of it, and some lie between.", "The hybrid's gaps of these glasses can miss those of real films by about 2 eV either way. Silica's is 9.9 eV against a measured 8.9 (Afanas'ev and Stesmans, 2000)."], "this_stack": {"electron_barrier_ev": 0.178, "hole_barrier_ev": 2.992, "r2scan_gap_at_one_k_point_ev": 1.153}, "mean_of_all_stacks": {"electron_barrier_ev": 0.202, "hole_barrier_ev": 2.969, "percent_with_a_gap": 100.0}, "partly_crystallised": false, "strongest_bragg_peak_of_the_cations": 0.151, "mean_atom_of_the_channel_faces": {"bonds_to_insulator_anions": 2.0, "bonds_to_insulator_cations": 0.062, "bonds_along_the_face": 0.0, "share_with_under_four_bonds": 0.0}, "largest_force_left_ev_angstrom": 0.209, "quench_ps": 14.4, "structure_from_learned_potential": {"lattice_angstrom": [[11.347, 0.0, 0.0], [0.0, 11.347, 0.0], [0.0, 0.0, 31.485]], "sites_fractional": [["Al", 0.0447, 0.0082, 0.4553], ["Ga", 0.241, 0.2134, 0.4525], ["Al", 0.9627, 0.4871, 0.4609], ["Ga", 0.285, 0.782, 0.4462], ["Al", 0.4793, 0.9917, 0.4581], ["Ga", 0.7865, 0.2572, 0.4543], ["Al", 0.5408, 0.5262, 0.4528], ["Ga", 0.7407, 0.7371, 0.4434], ["As", 0.1197, 0.3734, 0.4149], ["As", 0.3833, 0.123, 0.4047], ["As", 0.1315, 0.8742, 0.4028], ["As", 0.3879, 0.6245, 0.4078], ["As", 0.6341, 0.369, 0.4099], ["As", 0.8946, 0.1185, 0.4096], ["As", 0.6202, 0.884, 0.4085], ["As", 0.88, 0.6182, 0.4044], ["Al", 0.0055, 0.2532, 0.3629], ["Ga", 0.2541, 0.0029, 0.3597], ["Al", 0.0021, 0.7494, 0.3605], ["Ga", 0.2479, 0.4974, 0.3652], ["Al", 0.504, 0.2535, 0.3618], ["Ga", 0.7537, 0.003, 0.3633], ["Al", 0.5035, 0.7537, 0.3609], ["Ga", 0.7492, 0.4968, 0.3609], ["As", 0.1246, 0.125, 0.3154], ["As", 0.3754, 0.375, 0.3154], ["As", 0.1246, 0.625, 0.3154], ["As", 0.3754, 0.875, 0.3154], ["As", 0.6246, 0.125, 0.3154], ["As", 0.8754, 0.375, 0.3154], ["As", 0.6246, 0.625, 0.3154], ["As", 0.8754, 0.875, 0.3154], ["Al", 0.0, 0.0, 0.2703], ["Ga", 0.25, 0.25, 0.2703], ["Al", 0.0, 0.5, 0.2703], ["Ga", 0.25, 0.75, 0.2703], ["Al", 0.5, 0.0, 0.2703], ["Ga", 0.75, 0.25, 0.2703], ["Al", 0.5, 0.5, 0.2703], ["Ga", 0.75, 0.75, 0.2703], ["As", 0.1246, 0.375, 0.2252], ["As", 0.3754, 0.125, 0.2252], ["As", 0.1246, 0.875, 0.2252], ["As", 0.3754, 0.625, 0.2252], ["As", 0.6246, 0.375, 0.2252], ["As", 0.8754, 0.125, 0.2252], ["As", 0.6246, 0.875, 0.2252], ["As", 0.8754, 0.625, 0.2252], ["Al", 0.0, 0.25, 0.1802], ["Ga", 0.25, 0.0, 0.1802], ["Al", 0.0, 0.75, 0.1802], ["Ga", 0.25, 0.5, 0.1802], ["Al", 0.5, 0.25, 0.1802], ["Ga", 0.75, 0.0, 0.1802], ["Al", 0.5, 0.75, 0.1802], ["Ga", 0.75, 0.5, 0.1802], ["As", 0.1246, 0.125, 0.1351], ["As", 0.3754, 0.375, 0.1351], ["As", 0.1246, 0.625, 0.1351], ["As", 0.3754, 0.875, 0.1351], ["As", 0.6246, 0.125, 0.1351], ["As", 0.8754, 0.375, 0.1351], ["As", 0.6246, 0.625, 0.1351], ["As", 0.8754, 0.875, 0.1351], ["Al", 0.0022, 0.9993, 0.0904], ["Ga", 0.2465, 0.2497, 0.0864], ["Al", 0.9999, 0.5003, 0.091], ["Ga", 0.2455, 0.7562, 0.0894], ["Al", 0.4998, 0.0046, 0.0887], ["Ga", 0.7412, 0.2527, 0.0914], ["Al", 0.4974, 0.5048, 0.0909], ["Ga", 0.7459, 0.7511, 0.0864], ["As", 0.1127, 0.3792, 0.0428], ["As", 0.3816, 0.1281, 0.0402], ["As", 0.1297, 0.8862, 0.0419], ["As", 0.3756, 0.6337, 0.0469], ["As", 0.6199, 0.3797, 0.0465], ["As", 0.8681, 0.1242, 0.0505], ["As", 0.6185, 0.8854, 0.0406], ["As", 0.8814, 0.6189, 0.0432], ["Al", 0.9594, 0.2652, 0.0038], ["Ga", 0.2769, 0.9939, 0.9916], ["Al", 0.9917, 0.7653, 0.0008], ["Ga", 0.2556, 0.5028, 0.0039], ["Al", 0.4743, 0.2906, 0.9978], ["Ga", 0.7843, 0.983, 0.0001], ["Al", 0.4693, 0.7771, 0.9978], ["Ga", 0.7709, 0.4716, 0.0022], ["O", 0.8892, 0.6609, 0.8242], ["O", 0.0765, 0.7589, 0.5582], ["O", 0.7946, 0.7831, 0.4973], ["O", 0.3523, 0.3789, 0.9878], ["O", 0.156, 0.093, 0.4788], ["O", 0.3855, 0.1744, 0.7731], ["O", 0.1824, 0.4747, 0.6873], ["O", 0.3183, 0.2624, 0.8749], ["O", 0.1809, 0.0421, 0.838], ["O", 0.6111, 0.2891, 0.5729], ["O", 0.0161, 0.1579, 0.971], ["Ti", 0.0871, 0.9369, 0.6431], ["Y", 0.2672, 0.8475, 0.7136], ["O", 0.972, 0.0421, 0.6638], ["O", 0.5589, 0.0384, 0.5893], ["Y", 0.2217, 0.9305, 0.5349], ["O", 0.9519, 0.3287, 0.8153], ["Ti", 0.572, 0.0181, 0.8533], ["O", 0.0655, 0.871, 0.7062], ["Y", 0.672, 0.6515, 0.5414], ["O", 0.5061, 0.7992, 0.6489], ["O", 0.5321, 0.4174, 0.6534], ["O", 0.8668, 0.3833, 0.4836], ["O", 0.9748, 0.5287, 0.7695], ["O", 0.5334, 0.5511, 0.8011], ["Ti", 0.9673, 0.1217, 0.9198], ["O", 0.8444, 0.3383, 0.978], ["Ti", 0.6634, 0.8925, 0.775], ["O", 0.1755, 0.5695, 0.5805], ["O", 0.3061, 0.1114, 0.5797], ["O", 0.1406, 0.0747, 0.7417], ["O", 0.3589, 0.9078, 0.473], ["Ti", 0.7671, 0.7557, 0.8498], ["Ti", 0.2287, 0.134, 0.8886], ["O", 0.7102, 0.4202, 0.8599], ["O", 0.7152, 0.5071, 0.9483], ["O", 0.6399, 0.8239, 0.569], ["O", 0.7612, 0.1774, 0.5046], ["O", 0.0893, 0.2036, 0.8936], ["O", 0.8133, 0.1459, 0.5903], ["Y", 0.2308, 0.7434, 0.9263], ["Ti", 0.0972, 0.6788, 0.6097], ["O", 0.0374, 0.7652, 0.9465], ["O", 0.1341, 0.2331, 0.6348], ["O", 0.6204, 0.1404, 0.8794], ["O", 0.7874, 0.7414, 0.9116], ["O", 0.2962, 0.9267, 0.7785], ["O", 0.5342, 0.5952, 0.5975], ["O", 0.936, 0.0758, 0.8131], ["Ti", 0.6442, 0.4255, 0.8107], ["O", 0.3692, 0.225, 0.6659], ["Ti", 0.8324, 0.6149, 0.7699], ["Ti", 0.8238, 0.0792, 0.6426], ["O", 0.5829, 0.046, 0.7936], ["O", 0.1708, 0.2638, 0.7896], ["O", 0.545, 0.0543, 0.502], ["Ti", 0.325, 0.8543, 0.8327], ["O", 0.5111, 0.5404, 0.9057], ["O", 0.1115, 0.9762, 0.5911], ["Ti", 0.8545, 0.2127, 0.8278], ["O", 0.5304, 0.2953, 0.9465], ["Y", 0.4635, 0.1738, 0.5504], ["Ti", 0.5082, 0.8869, 0.5967], ["Y", 0.7746, 0.3323, 0.7179], ["O", 0.8278, 0.0112, 0.9407], ["O", 0.0063, 0.5963, 0.4975], ["Y", 0.3734, 0.4131, 0.9182], ["Ti", 0.9295, 0.803, 0.5291], ["Ti", 0.255, 0.5423, 0.7287], ["O", 0.4153, 0.974, 0.8581], ["O", 0.3813, 0.7479, 0.8835], ["O", 0.2248, 0.7426, 0.4992], ["O", 0.8671, 0.8462, 0.988], ["O", 0.7409, 0.482, 0.7656], ["Ti", 0.2354, 0.0977, 0.7824], ["Ti", 0.9039, 0.8624, 0.9252], ["Y", 0.9596, 0.0052, 0.7382], ["Ti", 0.5085, 0.6761, 0.7545], ["O", 0.2366, 0.995, 0.6641], ["O", 0.0107, 0.9103, 0.4967], ["Ti", 0.5475, 0.4248, 0.5954], ["O", 0.1785, 0.7619, 0.6491], ["O", 0.7167, 0.4825, 0.5775], ["Ti", 0.0509, 0.3742, 0.7727], ["Ti", 0.2569, 0.1402, 0.6334], ["O", 0.1429, 0.6829, 0.7341], ["Ti", 0.6423, 0.6333, 0.9235], ["O", 0.344, 0.2672, 0.497], ["O", 0.5847, 0.6124, 0.7088], ["O", 0.3376, 0.5117, 0.8554], ["O", 0.9004, 0.862, 0.8627], ["O", 0.5662, 0.716, 0.9618], ["O", 0.4002, 0.3771, 0.5742], ["Ti", 0.0277, 0.9483, 0.8385], ["Y", 0.0825, 0.6755, 0.8019], ["O", 0.2588, 0.0599, 0.9384], ["Y", 0.8031, 0.3118, 0.553], ["O", 0.8514, 0.2091, 0.8866], ["O", 0.8541, 0.676, 0.5727], ["O", 0.0271, 0.8666, 0.7905], ["O", 0.3442, 0.8458, 0.9751], ["Ti", 0.4503, 0.3332, 0.6937], ["O", 0.7331, 0.6764, 0.6404], ["O", 0.888, 0.703, 0.7239], ["O", 0.9992, 0.591, 0.6475], ["O", 0.7822, 0.1683, 0.6856], ["O", 0.7481, 0.9348, 0.6414], ["O", 0.3767, 0.8675, 0.5695], ["Y", 0.3276, 0.3651, 0.8081], ["Ti", 0.019, 0.7178, 0.6937], ["Y", 0.0369, 0.3816, 0.6568], ["O", 0.4005, 0.7296, 0.8062], ["O", 0.8242, 0.4425, 0.6641], ["O", 0.9619, 0.8055, 0.6382], ["O", 0.2473, 0.5643, 0.9487], ["O", 0.231, 0.4948, 0.5007], ["O", 0.3657, 0.67, 0.7236], ["O", 0.5346, 0.8334, 0.7458], ["Ti", 0.5752, 0.6584, 0.6521], ["O", 0.7764, 0.9506, 0.7458], ["Ti", 0.3554, 0.4139, 0.5193], ["O", 0.8644, 0.9057, 0.5666], ["Y", 0.7113, 0.0206, 0.5429], ["O", 0.5199, 0.3163, 0.8147], ["O", 0.7277, 0.2531, 0.7907], ["Ti", 0.1486, 0.6194, 0.5231], ["Y", 0.7021, 0.3129, 0.9184], ["Ti", 0.8112, 0.8093, 0.6141], ["O", 0.0304, 0.977, 0.9041], ["O", 0.4924, 0.4802, 0.5029], ["Ti", 0.8426, 0.5291, 0.6157], ["O", 0.6836, 0.9003, 0.8393], ["O", 0.3757, 0.4209, 0.7355], ["O", 0.1729, 0.7979, 0.8526], ["O", 0.9363, 0.4175, 0.5927], ["Ti", 0.5454, 0.1967, 0.7766], ["O", 0.6259, 0.68, 0.8643], ["O", 0.9801, 0.3194, 0.7247], ["O", 0.6407, 0.6302, 0.4713], ["O", 0.5757, 0.2692, 0.7246], ["O", 0.1901, 0.4958, 0.7819], ["Ti", 0.4533, 0.6251, 0.8549], ["O", 0.7096, 0.7305, 0.7864]]}, "structure_after_r2scan": {"lattice_angstrom": [[11.347, 0.0, 0.0], [0.0, 11.347, 0.0], [0.0, 0.0, 31.485]], "sites_fractional": [["Al", 0.0411, 0.0081, 0.4536], ["Ga", 0.2361, 0.2141, 0.4503], ["Al", 0.961, 0.4863, 0.4595], ["Ga", 0.2834, 0.7825, 0.4455], ["Al", 0.4784, 0.9914, 0.4564], ["Ga", 0.7858, 0.2546, 0.4537], ["Al", 0.537, 0.5246, 0.4518], ["Ga", 0.7383, 0.7348, 0.4412], ["As", 0.1176, 0.3734, 0.4143], ["As", 0.3803, 0.1226, 0.404], ["As", 0.1302, 0.8733, 0.4023], ["As", 0.3846, 0.6238, 0.4078], ["As", 0.6323, 0.3664, 0.4103], ["As", 0.8916, 0.1175, 0.4087], ["As", 0.6193, 0.8829, 0.4074], ["As", 0.8786, 0.6169, 0.4034], ["Al", 0.0042, 0.2521, 0.3623], ["Ga", 0.2528, 0.0017, 0.3591], ["Al", 0.001, 0.7487, 0.36], ["Ga", 0.2469, 0.4969, 0.3645], ["Al", 0.5026, 0.2525, 0.3615], ["Ga", 0.7524, 0.0022, 0.3622], ["Al", 0.5016, 0.7518, 0.3606], ["Ga", 0.7471, 0.4948, 0.3606], ["As", 0.1246, 0.125, 0.3154], ["As", 0.3754, 0.375, 0.3154], ["As", 0.1246, 0.625, 0.3154], ["As", 0.3754, 0.875, 0.3154], ["As", 0.6246, 0.125, 0.3154], ["As", 0.8754, 0.375, 0.3154], ["As", 0.6246, 0.625, 0.3154], ["As", 0.8754, 0.875, 0.3154], ["Al", 0.0, 0.0, 0.2703], ["Ga", 0.25, 0.25, 0.2703], ["Al", 0.0, 0.5, 0.2703], ["Ga", 0.25, 0.75, 0.2703], ["Al", 0.5, 0.0, 0.2703], ["Ga", 0.75, 0.25, 0.2703], ["Al", 0.5, 0.5, 0.2703], ["Ga", 0.75, 0.75, 0.2703], ["As", 0.1246, 0.375, 0.2252], ["As", 0.3754, 0.125, 0.2252], ["As", 0.1246, 0.875, 0.2252], ["As", 0.3754, 0.625, 0.2252], ["As", 0.6246, 0.375, 0.2252], ["As", 0.8754, 0.125, 0.2252], ["As", 0.6246, 0.875, 0.2252], ["As", 0.8754, 0.625, 0.2252], ["Al", 0.0, 0.25, 0.1802], ["Ga", 0.25, 0.0, 0.1802], ["Al", 0.0, 0.75, 0.1802], ["Ga", 0.25, 0.5, 0.1802], ["Al", 0.5, 0.25, 0.1802], ["Ga", 0.75, 0.0, 0.1802], ["Al", 0.5, 0.75, 0.1802], ["Ga", 0.75, 0.5, 0.1802], ["As", 0.1246, 0.125, 0.1351], ["As", 0.3754, 0.375, 0.1351], ["As", 0.1246, 0.625, 0.1351], ["As", 0.3754, 0.875, 0.1351], ["As", 0.6246, 0.125, 0.1351], ["As", 0.8754, 0.375, 0.1351], ["As", 0.6246, 0.625, 0.1351], ["As", 0.8754, 0.875, 0.1351], ["Al", 0.0017, 0.9996, 0.09], ["Ga", 0.2478, 0.2487, 0.0866], ["Al", 0.0012, 0.5003, 0.0907], ["Ga", 0.2457, 0.7553, 0.0896], ["Al", 0.4989, 0.0046, 0.0882], ["Ga", 0.7405, 0.2537, 0.0919], ["Al", 0.4973, 0.5044, 0.0903], ["Ga", 0.7455, 0.7522, 0.0871], ["As", 0.1158, 0.3787, 0.0425], ["As", 0.3791, 0.126, 0.0387], ["As", 0.1296, 0.8854, 0.0413], ["As", 0.3736, 0.6323, 0.046], ["As", 0.6192, 0.3782, 0.0453], ["As", 0.8657, 0.125, 0.0509], ["As", 0.6163, 0.8819, 0.0399], ["As", 0.8831, 0.6239, 0.0436], ["Al", 0.959, 0.2683, 0.0055], ["Ga", 0.271, 0.9907, 0.9898], ["Al", 0.9916, 0.7681, 0.9996], ["Ga", 0.2588, 0.4985, 0.0018], ["Al", 0.476, 0.2846, 0.9964], ["Ga", 0.7795, 0.9847, 0.001], ["Al", 0.4627, 0.7761, 0.9971], ["Ga", 0.7725, 0.478, 0.0043], ["O", 0.8663, 0.6795, 0.8206], ["O", 0.0677, 0.7577, 0.5582], ["O", 0.7919, 0.7813, 0.4951], ["O", 0.3564, 0.3756, 0.9853], ["O", 0.1526, 0.0932, 0.4773], ["O", 0.3633, 0.1658, 0.7693], ["O", 0.1757, 0.4797, 0.6796], ["O", 0.3103, 0.2554, 0.8724], ["O", 0.1568, 0.0454, 0.8367], ["O", 0.6046, 0.29, 0.5654], ["O", 0.0144, 0.1623, 0.9718], ["Ti", 0.0817, 0.9306, 0.6428], ["Y", 0.263, 0.8386, 0.7131], ["O", 0.9641, 0.0365, 0.6605], ["O", 0.5451, 0.0412, 0.5878], ["Y", 0.2135, 0.9384, 0.5317], ["O", 0.9183, 0.3154, 0.8118], ["Ti", 0.5665, 0.0127, 0.8427], ["O", 0.0498, 0.8701, 0.7063], ["Y", 0.6645, 0.6525, 0.5387], ["O", 0.4914, 0.8013, 0.6454], ["O", 0.5242, 0.3957, 0.6474], ["O", 0.8652, 0.3821, 0.4823], ["O", 0.9595, 0.5278, 0.778], ["O", 0.5241, 0.5375, 0.7974], ["Ti", 0.9585, 0.1325, 0.9213], ["O", 0.8465, 0.3457, 0.9793], ["Ti", 0.6444, 0.877, 0.7657], ["O", 0.1714, 0.5693, 0.5793], ["O", 0.2906, 0.1098, 0.5716], ["O", 0.1171, 0.0762, 0.7409], ["O", 0.3582, 0.908, 0.4721], ["Ti", 0.7576, 0.7621, 0.8527], ["Ti", 0.2145, 0.1327, 0.8872], ["O", 0.708, 0.385, 0.8531], ["O", 0.7209, 0.5175, 0.9489], ["O", 0.6295, 0.8252, 0.5664], ["O", 0.7666, 0.173, 0.5045], ["O", 0.0813, 0.2118, 0.8941], ["O", 0.8023, 0.1553, 0.5936], ["Y", 0.23, 0.7352, 0.9232], ["Ti", 0.0903, 0.6748, 0.6085], ["O", 0.035, 0.7713, 0.9447], ["O", 0.119, 0.2294, 0.6299], ["O", 0.6421, 0.1372, 0.8595], ["O", 0.7751, 0.749, 0.9123], ["O", 0.2752, 0.914, 0.778], ["O", 0.5256, 0.5917, 0.5955], ["O", 0.8921, 0.0826, 0.8132], ["Ti", 0.6301, 0.409, 0.8053], ["O", 0.3515, 0.2113, 0.6573], ["Ti", 0.815, 0.6101, 0.7685], ["Ti", 0.8156, 0.0786, 0.6436], ["O", 0.5658, 0.0343, 0.7832], ["O", 0.1498, 0.259, 0.7908], ["O", 0.5431, 0.0559, 0.5005], ["Ti", 0.3245, 0.8423, 0.8296], ["O", 0.5209, 0.5222, 0.9019], ["O", 0.1124, 0.9842, 0.5922], ["Ti", 0.8058, 0.2196, 0.8321], ["O", 0.5345, 0.2842, 0.945], ["Y", 0.454, 0.1739, 0.5467], ["Ti", 0.4969, 0.8883, 0.5937], ["Y", 0.7581, 0.3264, 0.7144], ["O", 0.8227, 0.017, 0.9418], ["O", 0.0021, 0.5959, 0.4965], ["Y", 0.3733, 0.4043, 0.9158], ["Ti", 0.9234, 0.8048, 0.5273], ["Ti", 0.2432, 0.5321, 0.7255], ["O", 0.4112, 0.9703, 0.8528], ["O", 0.3857, 0.7365, 0.882], ["O", 0.2178, 0.7462, 0.4982], ["O", 0.8678, 0.8514, 0.9877], ["O", 0.7287, 0.4742, 0.7614], ["Ti", 0.2119, 0.0973, 0.7817], ["Ti", 0.901, 0.8731, 0.9257], ["Y", 0.9352, 0.0128, 0.7342], ["Ti", 0.506, 0.6662, 0.751], ["O", 0.2257, 0.991, 0.6643], ["O", 0.01, 0.9122, 0.4964], ["Ti", 0.5394, 0.4212, 0.5907], ["O", 0.1669, 0.7608, 0.649], ["O", 0.7111, 0.4834, 0.575], ["Ti", 0.028, 0.3729, 0.7745], ["Ti", 0.2338, 0.1271, 0.6255], ["O", 0.1281, 0.6781, 0.7322], ["Ti", 0.6367, 0.6341, 0.9226], ["O", 0.3408, 0.2711, 0.4938], ["O", 0.5616, 0.5999, 0.7014], ["O", 0.3371, 0.503, 0.8533], ["O", 0.8818, 0.8743, 0.8639], ["O", 0.5528, 0.7117, 0.9594], ["O", 0.3899, 0.3746, 0.5717], ["Ti", 0.9933, 0.9734, 0.8368], ["Y", 0.0646, 0.6905, 0.8], ["O", 0.2504, 0.057, 0.9363], ["Y", 0.8009, 0.3139, 0.5507], ["O", 0.8424, 0.2205, 0.8908], ["O", 0.8445, 0.6797, 0.5707], ["O", 0.0073, 0.8805, 0.7919], ["O", 0.3391, 0.8433, 0.9726], ["Ti", 0.4307, 0.3189, 0.686], ["O", 0.7244, 0.6786, 0.6381], ["O", 0.8803, 0.6878, 0.7233], ["O", 0.9868, 0.5912, 0.6455], ["O", 0.7929, 0.1497, 0.6943], ["O", 0.7373, 0.9394, 0.6371], ["O", 0.3652, 0.8678, 0.5669], ["Y", 0.3106, 0.359, 0.8057], ["Ti", 0.0091, 0.718, 0.6925], ["Y", 0.0284, 0.3813, 0.6546], ["O", 0.4152, 0.7278, 0.8045], ["O", 0.8133, 0.4339, 0.6603], ["O", 0.9511, 0.8054, 0.6366], ["O", 0.2499, 0.5577, 0.9461], ["O", 0.2264, 0.4988, 0.4986], ["O", 0.3502, 0.6591, 0.725], ["O", 0.5128, 0.8258, 0.7363], ["Ti", 0.5646, 0.6621, 0.6477], ["O", 0.7651, 0.9233, 0.7379], ["Ti", 0.3497, 0.4163, 0.5171], ["O", 0.8565, 0.9081, 0.5644], ["Y", 0.7037, 0.0262, 0.5441], ["O", 0.4994, 0.3081, 0.8081], ["O", 0.6983, 0.2531, 0.7826], ["Ti", 0.1435, 0.6223, 0.5218], ["Y", 0.7041, 0.3339, 0.9217], ["Ti", 0.8035, 0.8097, 0.6117], ["O", 0.0181, 0.987, 0.9023], ["O", 0.4892, 0.4837, 0.5031], ["Ti", 0.834, 0.5282, 0.6137], ["O", 0.6661, 0.8876, 0.8299], ["O", 0.3588, 0.4063, 0.729], ["O", 0.1801, 0.7745, 0.8493], ["O", 0.9319, 0.4215, 0.5902], ["Ti", 0.5249, 0.1884, 0.7695], ["O", 0.6248, 0.6706, 0.862], ["O", 0.9677, 0.3317, 0.7233], ["O", 0.6379, 0.6289, 0.4692], ["O", 0.5552, 0.2515, 0.7164], ["O", 0.1758, 0.4852, 0.7774], ["Ti", 0.4536, 0.6154, 0.8525], ["O", 0.6753, 0.712, 0.7739]]}, "definitions": "The barrier for holes is the channel's valence edge less the insulator's, and that for electrons is the insulator's conduction edge less the channel's. By our own rule, the glass's valence edge passes over one filled level for every 20 anions, which in oxides usually puts it 0.2 to 0.7 eV under the highest, and with nitrogen can put it further. Its conduction edge passes over up to as many empty levels that are spread over fewer than ten atoms.", "run_times": ["r²SCAN and HSE06 on the channel's crystal in our DFT code (8 atoms): 41 s on 16 vCPUs (AMD EPYC).", "melt, quench and vibrations of the glass with PET-MAD, 6 runs (97 atoms): 1,514 to 4,468 s each on 4 vCPUs (AMD EPYC).", "r²SCAN relaxation of the glass in our DFT code, 6 runs (97 atoms): 209 to 408 s each on 16 vCPUs (AMD EPYC).", "levels of the glass in our DFT code, once with HSE06 and twice with dielectric-dependent PBE0, 6 runs (97 atoms): 216 to 552 s each on 16 vCPUs (AMD EPYC, Intel Xeon).", "melt and quench of the insulator on the channel with PET-MAD, 10 runs (231 atoms): 624 to 1,528 s each on 16 vCPUs (AMD EPYC, Intel Xeon).", "r²SCAN relaxation of the stack in our DFT code, 10 runs (231 atoms): 316 to 683 s each on 16 vCPUs (Intel Xeon)."]}